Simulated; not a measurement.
{"formula": "Mn2AlCr3S8", "space_group": "R-3m", "property": "lattice thermal conductivity", "of": {"temperature_K": 600}, "method": {"name": "the phonons' Boltzmann equation with three-phonon, four-phonon and isotope scattering but none by spins, and wave-like tunnelling between branches, on forces from r²SCAN", "program": "The DFT code, phono3py 4.13 and FourPhonon 1.3, with our own scripts for the force constants", "known_error": "In our test of r²SCAN near 300 K on 44 crystals that are bonded in three dimensions, it lay typically 13% above single crystals' measured values and 50% above polycrystals', and one in ten was off by a factor of 2. None of those was a metal or a magnet, or held hydrogen."}, "notes": ["The crystal is taken as perfectly ordered, and any mixing of its elements on one kind of site, as in a solid solution, would usually lower the conductivity, and greatly if their masses differ widely.", "The conductivity is a mean over directions, for the perfect lattice as it is at 0 K, whether or not that survives to this temperature.", "The force constants were fitted to the forces in 46 randomly displaced supercells, with Born charges found by perturbation theory with PBEsol+U, on the crystal as relaxed in that, with a U of 2.8 eV on Cr and 3.9 eV on Mn.", "The forces are those of the antiferromagnetic state that was calculated, at 0 K. Heat that the spins carry is left out, and so is their scattering of phonons. That scattering would lower the lattice's part, above all where the spins are disordered. In our test at 300 K, MnF₂, MnO and MnTe, and NiO and Fe₂O₃ with a U, came out at 0.7 to 1.4 times their measured conductivities, but Cr₂O₃ at 3.4 times.", "The strongest bonds set the cubic forces' share, which says little of a loosely held atom.", "The carriers' medians are weighted by the heat that each mode carries, and that of the free path needn't be the product of the other two. These medians follow whichever modes still carry the heat, so more scattering can raise them.", "Branches are counted from the lowest at each wavevector.", "The phonons' mesh has 729 wavevectors, and a listed mode's share of the heat is that of all its equivalent wavevectors together. The modes nearest Γ also stand for the longer waves that the mesh misses, so their shares, and those of the lowest frequencies, depend on the mesh.", "Tunnelling between branches is in the conductivity, and is left out of the shares of the heat and of the medians.", "An element's sites are numbered in the order in which the structure lists them.", "The heat capacity and the diffusivity too are the vibrations' alone.", "Wavevectors q are in the reciprocal axes of the conventional cell.", "The remaining notes are on the crystal's structure and ground state.", "r²SCAN can choose the wrong magnetic order, or give one to a crystal that really has none."], "caution": "The crystal's structure or ground state is in some doubt; see the notes after the results.", "structure": {"cell": {"a": 7.162, "c": 17.458}, "sites": [["Mn", "6c", 0, 0, 0.3757], ["Al", "3a", 0, 0, 0], ["Cr", "9d", 0.5, 0, 0.5], ["S", "6c", 0, 0, 0.2383], ["S", "18h", 0.1518, 0.8482, 0.0864]], "relaxed_in": "r²SCAN", "starting_structure": "a calculated one, made by putting other elements into a structure from the Materials Project or the Crystallography Open Database and relaxing it with the learned potential PET-OMat"}, "values": {"conductivity_W_per_m_K": 7.6, "conductivity_by_axis_W_per_m_K": {"a": 7.8, "b": 7.8, "c": 7.1}, "isotopically_pure_conductivity_W_per_m_K": 7.6, "conductivity_in_100_nm_grains_W_per_m_K": 4.5, "conductivity_by_axis_within_one_100_nm_grain_W_per_m_K": {"a": 4.7, "b": 4.7, "c": 4.2}, "frequency_below_which_heat_is_carried_in_100_nm_grains_cm-1": {"50%": 81, "90%": 195}, "percent_of_heat_by_the_lowest_three_branches_in_100_nm_grains": 71, "lattice_thermal_diffusivity_mm2_per_s": 3.5, "isochoric_heat_capacity_MJ_per_m3_K": 2.17, "heat_carriers": {"median_free_path_nm": 64, "median_speed_km_per_s": 3.2, "median_lifetime_ps": 14, "percent_of_heat_capacity_that_carries_half_the_heat": 0.71}, "frequency_below_which_heat_is_carried_cm-1": {"50%": 62, "90%": 163}, "percent_of_heat_by_frequency_cm-1": {"0 to 25": 10, "25 to 50": 28, "50 to 75": 24, "75 to 100": 17, "100 to 125": 6, "125 to 150": 3, "150 to 175": 4, "175 to 200": 3, "200 to 225": 2, "over 225": 4}, "percent_of_heat_by_branch": {"1": 21, "2": 35, "3": 26, "4": 1, "5": 2, "6": 1, "7 to 42": 13}, "modes_that_carry_the_most_heat": [{"branch": 3, "at": "q = (1/9, 0, 0)", "equivalent_wavevectors": 6, "frequency_cm-1": 38, "speed_km_per_s": 6.4, "lifetime_ps": 55, "percent_of_heat": 7.1}, {"branch": 2, "at": "q = (1/9, 0, 0)", "equivalent_wavevectors": 6, "frequency_cm-1": 20, "speed_km_per_s": 3.4, "lifetime_ps": 130, "percent_of_heat": 4.8}, {"branch": 2, "at": "q = (1/9, 0, 1/3)", "equivalent_wavevectors": 6, "frequency_cm-1": 32, "speed_km_per_s": 3.7, "lifetime_ps": 69, "percent_of_heat": 2.7}, {"branch": 1, "at": "q = (1/9, 0, 0)", "equivalent_wavevectors": 6, "frequency_cm-1": 18, "speed_km_per_s": 3.2, "lifetime_ps": 86, "percent_of_heat": 2.7}, {"branch": 2, "at": "q = (0, 1/9, 1/3)", "equivalent_wavevectors": 6, "frequency_cm-1": 31, "speed_km_per_s": 3.6, "lifetime_ps": 68, "percent_of_heat": 2.6}, {"branch": 3, "at": "q = (0, 0, 1/3)", "equivalent_wavevectors": 2, "frequency_cm-1": 42, "speed_km_per_s": 6.5, "lifetime_ps": 45, "percent_of_heat": 2.4}, {"branch": 1, "at": "q = (0, 1/9, 1/3)", "equivalent_wavevectors": 6, "frequency_cm-1": 31, "speed_km_per_s": 3.5, "lifetime_ps": 59, "percent_of_heat": 2.1}, {"branch": 3, "at": "q = (1/9, 0, 1/3)", "equivalent_wavevectors": 6, "frequency_cm-1": 55, "speed_km_per_s": 6.1, "lifetime_ps": 19, "percent_of_heat": 2.0}], "heat_capacity_weighted_anharmonic_linewidth_percent_of_frequency": 1.6, "cubic_forces_at_classical_thermal_displacements_percent_of_harmonic": 23, "four_phonon_percent_of_heat_carrying_phonons_scattering": 8, "tunnelling_percent_of_conductivity": 5}, "ground_state": {"method": "r²SCAN", "program": "dft", "energy_above_hull_meV_per_atom": 0, "magnetic_order": "antiferromagnetic"}, "notes_on_the_results": {"notes": ["The conductivity would be 9% higher without four-phonon scattering, and 1% lower in the relaxation-time approximation.", "Our own correction for the longest sound waves, which phono3py's mesh samples poorly, gives 13% of the conductivity.", "The grains' walls are taken to scatter every phonon. The conductivity in grains includes 0.35 W/(m K) of tunnelling, which was calculated again with the walls' scattering added to the modes' widths. The values by axis within one grain include tunnelling.", "Tunnelling isn't calculated again for the mean values without four-phonon scattering and with one isotope of each element, but is held at 0.36 W/(m K).", "By the fitted force constants, the lowest optical mode at Γ is 133 cm⁻¹, moving the atoms mostly perpendicular to c, with 34% of its kinetic energy on Mn, 33% on S (20% on S1 and 13% on S2) and 25% on Cr; and the lowest mode of the waves that double the cell, at q = (0, 0, 3/2), is 67 cm⁻¹, moving the atoms mostly perpendicular to c, with 45% of its kinetic energy on S (29% on S2 and 16% on S1), 38% on Cr and 16% on Mn. A mode can be low because its atoms are heavy, so these shares needn't show which atom is held most loosely.", "A separate calculation of its harmonic spectrum, by frozen waves, found no imaginary mode at its own wavevectors.", "The remaining notes are on the crystal's structure and ground state.", "Without a U, the gap in r²SCAN of a compound with moments on an open d shell can be several times too narrow."]}, "run_times": {"this_property": ["Drawing of randomly displaced supercells: 1 s on 4 vCPUs (AMD EPYC).", "r²SCAN single point, 50 runs (spin-polarised): from 25 s (84 atoms, 6 k-points) to 2.3 min (140 atoms, 2×2×2 k-mesh) on 16 vCPUs, summing to 60 min.", "PBEsol+U single point (28 atoms, 25 k-points, spin-polarised): 17 s on 4 vCPUs (AMD EPYC).", "PBEsol+U single point (28 atoms, 108 k-points, spin-polarised): 10 s on 16 vCPUs (AMD EPYC).", "PBEsol+U relaxation (28 atoms, 25 k-points, spin-polarised, 5 steps): 11 s on 16 vCPUs (AMD EPYC).", "PBEsol+U single point with band energies, 3 runs (28 atoms, 108 k-points, spin-polarised): from 17 s (bands at 22 k-points) to 22 s (bands at 27 k-points) on 16 vCPUs (AMD EPYC), summing to 57 s.", "PBEsol+U DFPT permittivity and Born charges with their ground state (28 atoms, 32 k-points, further k-points of its own for the field's response, spin-polarised): 69 s on 16 vCPUs (AMD EPYC).", "phono3py and FourPhonon, phonon Boltzmann transport with three-phonon scattering and randomly sampled four-phonon processes, after a fit of force constants to given forces (14 atoms, 729 three-phonon q-points): 6.0 min on 16 vCPUs (AMD EPYC).", "Together these used 18 vCPU-hours."]}}